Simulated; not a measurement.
{"formula": "Ba2Ag2NpS5", "space_group": "C2/m", "property": "relaxed structure and formation energy", "method": {"name": "r²SCAN+rVV10", "program": "dft", "known_error": "On compounds of Pa to Cm in our tests, with or without rVV10, it missed over 50 measured formation enthalpies by 0.07 to 0.08 eV per atom and 147 volumes by 2.2% on average."}, "notes": ["A learned potential took the relaxation's first steps, and DFT finished it. No distortion of lower symmetry was looked for, except any that an order of spins or orbitals brings, so the crystal may be unstable against one.", "The values with spin–orbit coupling rest on a further run, with no atom moved and the spins started along c. All the others leave it out. With Pa to Cm we haven't tested the coupling's effect on the formation energy against measurement, and it can differ much between functionals and between programs.", "The hull is built from a list of measured and predicted phases of these elements, in the same method. Most of those were relaxed by a learned potential and then loosely by DFT, which in a few left the potential's cell as it was.", "In our tests the cohesive energies of 22 transition metals missed by 0.4 eV per atom on average, and a compound carries its elements' errors in proportion.", "In our tests the cohesive energies of Th to Cm missed by up to 1 eV per atom.", "A label such as S1 counts that element's sites, in the structure's order.", "Our list of phases has no other structure of this formula, so none was compared.", "A partly filled 5f shell has several states in r²SCAN, and a calculation can end in one that is up to 0.1 eV per atom above the lowest, with another gap and another ranking of the magnetic orders.", "The moments on neptunium are the spins alone, without the orbital moment, which opposes the spin and is usually as large or larger. The real moments on neptunium, and their order, may be quite different, or they may vanish.", "Neptunium has no stable isotope, so this crystal is radioactive.", "r²SCAN+rVV10 can choose the wrong magnetic order, or give one to a crystal that really has none."], "caution": "Some of these results are doubtful; see the notes after them.", "values": {"formation_energy_eV_per_atom": -1.649, "energy_above_hull_meV_per_atom": 0, "cohesive_energy_eV_per_atom": 4.76, "band_gap_eV": 0.8, "gap_is_direct": false, "least_direct_gap_eV": 1.07, "density_g_per_cm3": 5.88, "volume_Å3_per_atom": 25.05, "magnetic_order": "ferromagnetic", "kind_of_order_is_decided_in_this_method": false, "net_moment_μB_per_formula_unit": 3.0, "formation_energy_with_spin_orbit_eV_per_atom": -1.642, "band_gap_with_spin_orbit_eV": 0.71, "dimensions_of_bonding": 3, "is_polar": false, "nearest_neighbours_Å": {"Ag–S": 2.5, "Np–S": 2.67, "Ba–S": 3.11}, "neighbours": {"Ag": "4 S (1 at 2.50, 2 at 2.51 and 1 at 2.64 Å) [AgS₄, with angles of 98, 101, 113 and 119°]", "Ba": "7 S at 3.11 to 3.39 Å", "Np": "6 S (2 at 2.67 and 4 at 2.79 Å) [NpS₆ octahedron, angles 83 to 97°]", "S1": "2 Ag at 2.50 Å (180° apart) and 4 Ba at 3.11 Å", "S2": "2 Ag at 2.51 Å, 1 Np at 2.67 Å and 2 Ba at 3.16 Å", "S3": "1 Ag at 2.64 Å, 2 Np at 2.79 Å and 3 Ba (1 at 3.26 and 2 at 3.39 Å)"}, "shortest_distances_of_other_pairs_Å": {"Ag–Np": 3.49, "Ag–Ba": 3.74}, "lowest_mixture_of_other_formulas": [{"formula": "BaAg2S2", "space_group": "R-3", "share_of_atoms": 0.5, "formation_energy_eV_per_atom": -1.068, "structure_is_from": "our own calculations"}, {"formula": "BaNpS3", "space_group": "Pnma", "share_of_atoms": 0.5, "formation_energy_eV_per_atom": -2.157, "structure_is_by_analogy": true}], "energy_above_that_mixture_meV_per_atom": -36}, "structure": {"cell": {"a": 13.854, "b": 4.179, "c": 9.883, "beta": 118.88}, "sites": [["Ag", "4i", 0.422, 0, 0.6811], ["Ba", "4i", 0.1672, 0, 0.7224], ["Np", "2a", 0, 0, 0], ["S", "2d", 0, 0.5, 0.5], ["S", "4i", 0.1663, 0, 0.2896], ["S", "4i", 0.3911, 0, 0.0565]], "relaxed_in": "r²SCAN+rVV10", "before_relaxation": {"source": "a guess, made by putting other elements into another crystal's structure, and relaxing or resizing it with learned potentials", "space_group": "C2/m", "cell": {"a": 14.013, "b": 4.19, "c": 10.027, "beta": 118.58}, "sites": [["Ag", "4i", 0.423, 0, 0.6822], ["Ba", "4i", 0.1671, 0, 0.7229], ["Np", "2a", 0, 0, 0], ["S", "2d", 0, 0.5, 0.5], ["S", "4i", 0.1643, 0, 0.2821], ["S", "4i", 0.3913, 0, 0.0566]]}}, "notes_on_the_results": {"notes": ["A run with spin–orbit coupling can settle in several states, so it was started both afresh and from the saved density of a run without the coupling. The start from the density gives the values with the coupling, since it ended 126 meV per Np atom below the fresh start, which had a gap of 0.81 eV. These starts can't rule out a still lower state. Each run that read the density was on the DFT code, and its time includes a repeat of the run that saved it.", "Another state ties with parallel spins, which are shown by convention.", "Through its 4 S, Ag shares edges with 3 Ba and 2 Np, and corners with 3 Ag (Ag–S–Ag 113 to 180°) and 5 Ba. Through its 7 S, Ba shares faces with 2 Ba, edges with 3 Ag, 3 Ba and 3 Np, and corners with 5 Ag, 2 Ba and 2 Np. Through its 6 S, Np shares edges with 4 Ag, 6 Ba and 2 Np, and corners with 4 Ba.", "The formation energy is relative to fcc Ag, bcc Ba, α-Np and orthorhombic S₈.", "The BaAg₂S₂ in the mixture lies 15 meV per atom below a measured form, which is in space group P-3m1 (COD 1509711).", "The relaxed crystal is itself among the listed phases, one built by analogy with a form of Ba₂Cu₂US₅.", "The magnetic order is undecided, since the lowest states are too close to rank with confidence.", "The magnetic order is in doubt, since the runs that ranked the orders may have filled the orbitals differently.", "The band gap is indirect, from Γ to the zone-boundary point k = (0.5, 0.5, 0). Both edges of the gap belong to the majority spin. The least direct gap within one spin lies at the zone-boundary point k = (0.5, 0.5, −0.5). r²SCAN puts the filled 5f levels of neptunium too high and the empty ones too low, so the real gap may be much wider than r²SCAN's. Here k is in the reciprocal axes of the conventional cell."]}, "run_times": {"relaxation_and_ground_state": ["The learned potential PET-OMat, first guess at the structure, which DFT may not use (10 atoms): 8 s on 4 vCPUs (AMD EPYC).", "r²SCAN+rVV10 single point, 2 runs (10 atoms): 35 s (81 k-points, light settings) and 1.7 min (48 k-points, spin-polarised) on 4 vCPUs (Intel Xeon).", "r²SCAN+rVV10 single point, 14 runs (spin-polarised): from 32 s (10 atoms, 120 k-points, light settings) to 6.3 min (20 atoms, 90 k-points) on 16 vCPUs, summing to 26 min.", "r²SCAN+rVV10 relaxation, 2 runs (spin-polarised): 3.5 min (20 atoms, 60 k-points, 2 steps) and 3.8 min (10 atoms, 108 k-points, 6 steps) on 16 vCPUs (Intel Xeon).", "r²SCAN+rVV10 relaxation (20 atoms, 60 k-points, spin-polarised, 5 steps): 8.1 min on 32 vCPUs (Intel Xeon).", "r²SCAN+rVV10 single point with band energies, 4 runs (10 atoms, spin-polarised): from 31 s (144 k-points, bands at 15 k-points) to 63 s (48 k-points, bands at 14 k-points) on 16 vCPUs, summing to 3.2 min.", "r²SCAN+rVV10+SOC single point with band energies (10 atoms, 48 k-points, bands at 14 k-points): 1.7 min on 16 vCPUs (Intel Xeon).", "r²SCAN+rVV10+SOC single point with band energies (10 atoms, 48 k-points, bands at 14 k-points): 13 min on 4 vCPUs (Intel Xeon).", "Together these used 15 vCPU-hours."]}}